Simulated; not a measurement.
{"series": "Ions by the loss of Et from SnEtClₙ, in the gas", "what_changes": "the number of Cl ligands, n", "about": "These values are gathered from the members' own records, and the series may have further members that aren't given here. A pair of members is compared in the methods that have both. The methods disagree on it if two put it in opposite orders, each by more than any stated margin, and it's otherwise too close to tell if one is within that margin. Signs are counted likewise. A percentage is null where the mean size is within the margin. Agreement between methods doesn't show that they're right.", "quantities": [{"quantity": "the threshold at 0 K of dissociative attachment, with the electron on what is lost, in eV", "methods_and_checks": ["A threshold is the least energy that an electron has to bring for the parts at rest, with no barrier or resonance calculated, and a negative one means that the step gives out energy. Single points in PySCF, in a triple-zeta basis with diffuse functions (quadruple zeta for CCSD(T)), on ωB97X-D3(BJ) structures, with a shared spin–orbit shift and, unless the value is vertical, zero-point energy. A member may never have been made. Each ion has the lowest form that any start reached. Other isomers weren't searched for, and may lie lower. Thresholds of attachment aren't checked against measurements."], "members": [{"member": "e⁻ + SnEt → Sn + C2H5⁻", "note": "One determinant may give only part of the spin–orbit lowering of the free Sn, so thresholds that produce it may be too high.", "ωB97M-V": 2.28, "PBE0-D3(BJ)": 2.39, "r²SCAN-D4": 2.31, "B2GP-PLYP-D3(BJ)": 2.37, "CCSD(T)": 2.26}, {"member": "e⁻ + SnEtCl → SnCl + C2H5⁻", "ωB97M-V": 2.39, "PBE0-D3(BJ)": 2.48, "r²SCAN-D4": 2.38, "B2GP-PLYP-D3(BJ)": 2.49, "CCSD(T)": 2.42}, {"member": "e⁻ + SnEtCl2 → SnCl2 + C2H5⁻", "ωB97M-V": 1.11, "PBE0-D3(BJ)": 1.27, "r²SCAN-D4": 1.25, "B2GP-PLYP-D3(BJ)": 1.15, "CCSD(T)": 1.08}, {"member": "e⁻ + SnEtCl3 → SnCl3 + C2H5⁻", "ωB97M-V": 3.02, "PBE0-D3(BJ)": 3.04, "r²SCAN-D4": 2.89, "B2GP-PLYP-D3(BJ)": 3.1, "CCSD(T)": 3.08}], "agreement": {"margin": 0.05, "all methods": {"on_each_member's_sign": {"agree": 4, "disagree": 0}, "on_each_pair's_order": {"agree": 6, "disagree": 0}}, "PBE0-D3(BJ) against ωB97M-V": {"on_each_member's_sign": {"agree": 4, "disagree": 0}, "on_each_pair's_order": {"agree": 6, "disagree": 0}, "mean_difference": 0.095, "mean_absolute_difference_as_percent_of_the_mean_size": 4.3, "mean_absolute_difference_in_changes_between_members_as_percent_of_their_mean_size": 7.5}, "r²SCAN-D4 against ωB97M-V": {"on_each_member's_sign": {"agree": 4, "disagree": 0}, "on_each_pair's_order": {"agree": 6, "disagree": 0}, "mean_difference": 0.0075, "mean_absolute_difference_as_percent_of_the_mean_size": 3.5, "mean_absolute_difference_in_changes_between_members_as_percent_of_their_mean_size": 14.6}, "B2GP-PLYP-D3(BJ) against ωB97M-V": {"on_each_member's_sign": {"agree": 4, "disagree": 0}, "on_each_pair's_order": {"agree": 6, "disagree": 0}, "mean_difference": 0.0775, "mean_absolute_difference_as_percent_of_the_mean_size": 3.5, "mean_absolute_difference_in_changes_between_members_as_percent_of_their_mean_size": 3.3}, "CCSD(T) against ωB97M-V": {"on_each_member's_sign": {"agree": 4, "disagree": 0}, "on_each_pair's_order": {"agree": 6, "disagree": 0}, "mean_difference": 0.01, "mean_absolute_difference_as_percent_of_the_mean_size": 1.6, "mean_absolute_difference_in_changes_between_members_as_percent_of_their_mean_size": 5.5}}}, {"quantity": "the threshold at 0 K of dissociative ionisation, in eV", "methods_and_checks": ["A threshold is the least energy that an electron has to bring for the parts at rest, with no barrier or resonance calculated, and a negative one means that the step gives out energy. Single points in PySCF, in a triple-zeta basis with diffuse functions (quadruple zeta for CCSD(T)), on ωB97X-D3(BJ) structures, with a shared spin–orbit shift and, unless the value is vertical, zero-point energy. A member may never have been made. Each ion has the lowest form that any start reached. Other isomers weren't searched for, and may lie lower. The check that follows covers only the members that are marked as within it. On 16 measured thresholds of dissociative ionisation (of halomethanes, three hydrides and three carbonyls), ωB97M-V is off by a mean of 0.25 eV (2.1%), which passes the limit of 3% that was set beforehand, as do its trends."], "members": [{"member": "e⁻ + SnEt → Sn⁺ + C2H5 + 2 e⁻", "ωB97M-V": 9.08, "PBE0-D3(BJ)": 9.15, "r²SCAN-D4": 9.13, "B2GP-PLYP-D3(BJ)": 9.09, "CCSD(T)": 9.17}, {"member": "e⁻ + SnEtCl → SnCl⁺ + C2H5 + 2 e⁻", "ωB97M-V": 9.31, "PBE0-D3(BJ)": 9.28, "r²SCAN-D4": 9.18, "B2GP-PLYP-D3(BJ)": 9.28, "CCSD(T)": 9.36}, {"member": "e⁻ + SnEtCl2 → SnCl2⁺ + C2H5 + 2 e⁻", "ωB97M-V": 10.81, "PBE0-D3(BJ)": 10.73, "r²SCAN-D4": 10.63, "B2GP-PLYP-D3(BJ)": 10.78, "CCSD(T)": 10.86}, {"member": "e⁻ + SnEtCl3 → SnCl3⁺ + C2H5 + 2 e⁻", "ωB97M-V": 11.45, "PBE0-D3(BJ)": 11.35, "r²SCAN-D4": 11.23, "B2GP-PLYP-D3(BJ)": 11.44, "CCSD(T)": 11.5}], "agreement": {"margin": 0.05, "all methods": {"on_each_member's_sign": {"agree": 4, "disagree": 0}, "on_each_pair's_order": {"agree": 5, "disagree": 0, "too_close_to_tell": 1}}, "PBE0-D3(BJ) against ωB97M-V": {"on_each_member's_sign": {"agree": 4, "disagree": 0}, "on_each_pair's_order": {"agree": 6, "disagree": 0}, "mean_difference": -0.035, "mean_absolute_difference_as_percent_of_the_mean_size": 0.7, "mean_absolute_difference_in_changes_between_members_as_percent_of_their_mean_size": 6.5}, "r²SCAN-D4 against ωB97M-V": {"on_each_member's_sign": {"agree": 4, "disagree": 0}, "on_each_pair's_order": {"agree": 5, "disagree": 0, "too_close_to_tell": 1}, "mean_difference": -0.12, "mean_absolute_difference_as_percent_of_the_mean_size": 1.4, "mean_absolute_difference_in_changes_between_members_as_percent_of_their_mean_size": 10.0}, "B2GP-PLYP-D3(BJ) against ωB97M-V": {"on_each_member's_sign": {"agree": 4, "disagree": 0}, "on_each_pair's_order": {"agree": 6, "disagree": 0}, "mean_difference": -0.015, "mean_absolute_difference_as_percent_of_the_mean_size": 0.2, "mean_absolute_difference_in_changes_between_members_as_percent_of_their_mean_size": 1.6}, "CCSD(T) against ωB97M-V": {"on_each_member's_sign": {"agree": 4, "disagree": 0}, "on_each_pair's_order": {"agree": 6, "disagree": 0}, "mean_difference": 0.06, "mean_absolute_difference_as_percent_of_the_mean_size": 0.6, "mean_absolute_difference_in_changes_between_members_as_percent_of_their_mean_size": 1.4}}}, {"quantity": "the threshold at 0 K of dissociative attachment, with the electron on what remains, in eV", "methods_and_checks": ["A threshold is the least energy that an electron has to bring for the parts at rest, with no barrier or resonance calculated, and a negative one means that the step gives out energy. Single points in PySCF, in a triple-zeta basis with diffuse functions (quadruple zeta for CCSD(T)), on ωB97X-D3(BJ) structures, with a shared spin–orbit shift and, unless the value is vertical, zero-point energy. A member may never have been made. Each ion has the lowest form that any start reached. Other isomers weren't searched for, and may lie lower. Thresholds of attachment aren't checked against measurements."], "members": [{"member": "e⁻ + SnEt → Sn⁻ + C2H5", "ωB97M-V": 0.93, "PBE0-D3(BJ)": 0.75, "r²SCAN-D4": 0.52, "B2GP-PLYP-D3(BJ)": 0.91, "CCSD(T)": 0.8}, {"member": "e⁻ + SnEtCl → SnCl⁻ + C2H5", "ωB97M-V": 0.85, "PBE0-D3(BJ)": 0.71, "r²SCAN-D4": 0.49, "B2GP-PLYP-D3(BJ)": 0.85, "CCSD(T)": 0.83}, {"member": "e⁻ + SnEtCl2 → SnCl2⁻ + C2H5", "ωB97M-V": -0.73, "PBE0-D3(BJ)": -0.73, "r²SCAN-D4": -0.84, "B2GP-PLYP-D3(BJ)": -0.75, "CCSD(T)": -0.73}, {"member": "e⁻ + SnEtCl3 → SnCl3⁻ + C2H5", "ωB97M-V": -1.32, "PBE0-D3(BJ)": -1.34, "r²SCAN-D4": -1.52, "B2GP-PLYP-D3(BJ)": -1.37, "CCSD(T)": -1.27}], "agreement": {"margin": 0.05, "all methods": {"on_each_member's_sign": {"agree": 4, "disagree": 0}, "on_each_pair's_order": {"agree": 5, "disagree": 0, "too_close_to_tell": 1}}, "PBE0-D3(BJ) against ωB97M-V": {"on_each_member's_sign": {"agree": 4, "disagree": 0}, "on_each_pair's_order": {"agree": 5, "disagree": 0, "too_close_to_tell": 1}, "mean_difference": -0.085, "mean_absolute_difference_as_percent_of_the_mean_size": 8.9, "mean_absolute_difference_in_changes_between_members_as_percent_of_their_mean_size": 7.9}, "r²SCAN-D4 against ωB97M-V": {"on_each_member's_sign": {"agree": 4, "disagree": 0}, "on_each_pair's_order": {"agree": 5, "disagree": 0, "too_close_to_tell": 1}, "mean_difference": -0.27, "mean_absolute_difference_as_percent_of_the_mean_size": 28.2, "mean_absolute_difference_in_changes_between_members_as_percent_of_their_mean_size": 12.7}, "B2GP-PLYP-D3(BJ) against ωB97M-V": {"on_each_member's_sign": {"agree": 4, "disagree": 0}, "on_each_pair's_order": {"agree": 6, "disagree": 0}, "mean_difference": -0.0225, "mean_absolute_difference_as_percent_of_the_mean_size": 2.3, "mean_absolute_difference_in_changes_between_members_as_percent_of_their_mean_size": 1.8}, "CCSD(T) against ωB97M-V": {"on_each_member's_sign": {"agree": 4, "disagree": 0}, "on_each_pair's_order": {"agree": 5, "disagree": 0, "too_close_to_tell": 1}, "mean_difference": -0.025, "mean_absolute_difference_as_percent_of_the_mean_size": 5.2, "mean_absolute_difference_in_changes_between_members_as_percent_of_their_mean_size": 6.7}}}]}